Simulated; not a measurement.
{"formula": "GaPSe4", "space_group": "I-4", "property": "effective masses", "method": {"name": "r²SCAN+rVV10 without spin–orbit coupling or phonons, as the bare bands' conductivity masses, averaged over each edge's carriers at 300 K", "program": "The DFT code and BoltzTraP2 26.3.1", "known_error": "In our tests against HSE06 with spin–orbit coupling, r²SCAN's mean masses were 8% off for the electrons of 12 semiconductors and 13% off for the holes of nine, which were mostly too light."}, "notes": ["A carrier's mass is the harmonic mean over directions.", "The distance to the next band is the least at one k-point, among the states within 0.1 eV of the edge.", "Coordinates of k are in the reciprocal axes of the conventional cell.", "The remaining notes are on the crystal's structure and ground state.", "The gap in r²SCAN+rVV10 is typically 20 to 30% too narrow, by our tests."], "values": {"electron_mass_mₑ": 0.68, "electron_masses_by_direction_mₑ": {"in the ab plane": 0.78, "along c": 0.55}, "electron_density_of_states_mass_mₑ": 0.67, "effective_density_of_conduction_states_at_300_K_per_cm3": 1.4e+19, "conduction_bottom_at": "zone-boundary point k = (0, 0, 1)", "distance_to_the_next_conduction_band_eV": 1.0, "hole_mass_mₑ": 0.79, "hole_masses_by_direction_mₑ": {"in the ab plane": 0.9, "along c": 0.63}, "hole_density_of_states_mass_mₑ": 1.3, "effective_density_of_valence_states_at_300_K_per_cm3": 3.5e+19, "valence_top_at": "zone-boundary point k = (0.5, 0.5, 0)", "distance_to_the_next_valence_band_eV": 0.35}, "structure": {"cell": {"a": 5.757, "c": 9.322}, "sites": [["Ga", "2a", 0, 0, 0], ["P", "2c", 0, 0.5, 0.25], ["Se", "8g", 0.2216, 0.2583, 0.3746]], "relaxed_in": "r²SCAN+rVV10", "starting_structure": "a calculated one from the Open Quantum Materials Database"}, "ground_state": {"method": "r²SCAN+rVV10", "program": "dft", "energy_above_hull_meV_per_atom": 0, "magnetic_order": "none"}, "run_times": {"this_property": ["r²SCAN+rVV10 single point with band energies, 2 runs (6 atoms, 4×4×4 k-mesh): 9 s (bands at 20 k-points) and 12 s (bands at 48 k-points) on 4 vCPUs (AMD EPYC).", "r²SCAN+rVV10 single point with band energies, 4 runs (6 atoms, 4×4×4 k-mesh): from 9 s (bands at 284 k-points) to 12 s (bands at 320 k-points) on 16 vCPUs (AMD EPYC), summing to 43 s.", "BoltzTraP2, band interpolation and Boltzmann transport (6 atoms, 4 bands, 573 irreducible k-points): 16 s on 4 vCPUs (AMD EPYC).", "Together these used 14 vCPU-minutes."]}}